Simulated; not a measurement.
{"formula": "CrP2", "space_group": "C2/m", "property": "surface energy and work function", "of": {"face": "(0 0 1)", "termination": "P, with Cr at 1.64 Å beneath it as cut"}, "method": {"name": "r²SCAN on a slab", "program": "dft", "known_error": "In our r²SCAN tests, work functions were 0.2 eV too low on average and up to 0.7 (37 faces of 16 crystals), and five elements' mean surface energies within 21% of measurement; compounds' are untested."}, "notes": ["The slab has no spin, so any moment that Cr would take up at the face is left out.", "The surface stress is rough: in our test on one face of a metal, it went from 0.8 to 1.9 N/m with the mesh and the thickness.", "The cut breaks 24.5 P–P (2.18 to 2.46 Å) and 16.4 Cr–P (2.34 Å) bonds per nm², for the two new faces together.", "The slab is bare and stoichiometric. A learned potential (PET-OMat) chose its cut and starting positions, from which r²SCAN relaxed it. A reconstruction may have been missed, and no other thickness was tried.", "The remaining notes are on the crystal's structure and ground state.", "The measured crystal that matches it was made under high pressure, and may be only metastable at normal pressure.", "A real form can lie above another if it is made at high pressure or temperature. DFT can also misrank two forms, as r²SCAN puts rutile above anatase, and hcp Co above bcc.", "r²SCAN puts the magnetic metals Cr, Fe and Co too low in energy beside many of their compounds, so one that has been made can seem unstable, most of all where that element is among its competing phases."], "caution": "The crystal's structure or ground state is in some doubt; see the notes after the results.", "values": {"surface_energy_J_per_m2": 1.7, "work_function_eV": 5.18, "tensile_surface_stress_averaged_over_directions_N_per_m": 4.2, "outer_atoms_move_out_from_slab_middle_A": {"P": -0.44}}, "structure": {"cell": {"a": 8.132, "b": 3.008, "c": 7.054, "beta": 119.44}, "sites": [["Cr", "4i", 0.1578, 0, 0.2047], ["P", "4i", 0.1447, 0, 0.5289], ["P", "4i", 0.3985, 0, 0.0963]], "relaxed_in": "r²SCAN", "starting_structure": "a measured one from the Crystallography Open Database", "slab": {"atoms": 18, "thickness_A": 18.4, "surface_cell": {"a": 3.01, "b": 4.34, "gamma": 110.3}}}, "ground_state": {"method": "r²SCAN", "program": "dft", "energy_above_hull_meV_per_atom": 79, "magnetic_order": "none"}, "notes_on_the_results": {"notes": ["Another cut of this face gives 1.58 J/m².", "The remaining notes are on the crystal's structure and ground state.", "Another structure of this formula, one built by analogy with a form of CrSb₂, in space group Pnnm, lies 68 meV per atom below the crystal."]}, "run_times": {"this_property": ["The learned potential PET-OMat, first guess at the structure, which DFT may not use (6 atoms): 10 s on 4 vCPUs (AMD EPYC).", "The learned potential PET-OMat, screening and relaxations of candidate slabs, 3 runs (at most 112 atoms): from 40 s (1 face) to 2.5 min (13 faces) on 16 vCPUs (AMD EPYC), summing to 3.9 min.", "r²SCAN relaxation in a fixed cell, 4 runs (cell with vacuum): from 21 s (18 atoms, 144 k-points, 6 steps) to 27 s (24 atoms, 72 k-points, 5 steps) on 16 vCPUs (AMD EPYC), summing to 92 s.", "r²SCAN single point, 7 runs: from 14 s (6 atoms, 2,736 k-points) to 30 s (24 atoms, 162 k-points, cell with vacuum) on 16 vCPUs (AMD EPYC), summing to 2.4 min.", "Together these used 2.1 vCPU-hours.", "These runs were for 4 cuts of its faces together."]}}